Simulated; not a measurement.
{"formula": "CaHfIr2", "space_group": "P4/mmm", "property": "orbital make-up of the electronic states", "method": {"name": "r²SCAN, with Löwdin's projections of the states", "program": "our DFT code", "known_error": "In our tests on 61 crystals, our DFT code and VASP agreed within 0.05 eV on a centre and 1 point on a share nine times in ten, but another choice of orbitals often changes a share by 10 to 60% of itself, and typically moves a centre by 0.1 eV, or by 0.3 for an early metal's d and 0.7 for a metal's p."}, "notes": ["Our DFT code projects the states on free atoms' orbitals, made orthogonal by Löwdin's method, and our own script averages over energy, so counts and shares are approximate.", "A shell's centre is the mean energy of the middle 80% of its filled states, over all its element's atoms, and its marks are the means around their 10% and 90% points. Its count includes its share of the bonds, so a formally empty shell has one too.", "Energies are from the Fermi level, and states are counted down to −12 eV, or −17 for Hf 5d. A shell may have gaps between its marks, so its centre is a mean and needn't be a level. Weight in a distant band can pull a mark far out, and the centre too.", "Densities of states are of both spins, and are converged to about 5%, except beside narrow peaks and in dips. Those at the Fermi level are averaged over about 0.1 eV, so beside a steep edge they take in its tail.", "The rest of the states lies in shells that aren't named, such as most elements' outer s, or in no orbital, as between the atoms. Most metals' empty p shells aren't projected on, so their neighbours' counts and shares take in part of that weight.", "The empty d shell of Ca is projected on for the shares, and not for the counts.", "The d shell of Ca is wide enough to take in part of the neighbours' states, so its weight at the Fermi level can be too high.", "These states are calculated without spin–orbit coupling, which would split Hf 5d and Ir 5d."], "values": {"filled_shells": {"Hf 5d": {"electrons_per_atom": 3.0, "centre_eV": -3.45, "lower_mark_eV": -5.1, "upper_mark_eV": -1.0}, "Ir 5d": {"electrons_per_atom": 8.2, "centre_eV": -2.64, "lower_mark_eV": -4.3, "upper_mark_eV": -1.3}}, "states_at_the_fermi_level_per_eV_per_atom": 0.29, "mean_states_per_eV_per_atom_in_ranges_from_the_fermi_level": {"−1.5 to 0 eV": 0.63, "−0.3 to 0 eV": 0.33, "0 to 0.3 eV": 0.28, "0 to 1.5 eV": 0.48}, "shares_at_the_fermi_level_percent": {"Ir 5d": 44, "Hf 5d": 17, "Ca 3d": 12, "the rest": 28}, "states_at_the_fermi_level_per_eV_per_atom_of_its_element": {"Ca 3d": 0.14, "Hf 5d": 0.2, "Ir 5d": 0.26}}, "structure": {"cell": {"a": 3.218, "c": 7.161}, "sites": [["Ca", "1a", 0, 0, 0], ["Hf", "1b", 0, 0, 0.5], ["Ir", "2h", 0.5, 0.5, 0.2833]], "relaxed_in": "r²SCAN", "starting_structure": "a calculated one from the Open Quantum Materials Database"}, "ground_state": {"method": "r²SCAN", "program": "our DFT code", "energy_above_hull_meV_per_atom": 0, "magnetic_order": "none"}, "notes_on_the_results": {"notes": ["Within 1.5 eV of the Fermi level the density of states, per eV and atom and averaged over about 0.1 eV, is highest (1.41) at the lower end of that range. Within 1.5 eV of the Fermi level it is lowest (0.27) at +0.35 eV."]}, "run_times": {"this_property": ["Our DFT code, r²SCAN single point with density of states, 2 runs (4 atoms, 605 k-points, 3,600-point k-mesh for the density of states): 20 to 21 s each on 4 vCPUs (AMD EPYC).", "Of these, the runs added for the analysis of the shells (methods run: r²SCAN) used 80 vCPU-seconds.", "Of these, the runs added for the analysis of the Fermi level (methods run: r²SCAN) used 84 vCPU-seconds.", "A calculation may also rest on runs that weren't added for it."]}}